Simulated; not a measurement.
{"formula": "C14H10CdN6O6", "space_group": "C2/c", "property": "band gap", "method": {"name": "HSE06, without phonons or spin–orbit coupling, but for the values that name the coupling", "program": "dft", "known_error": "In our tests on 150 semiconductors to which it gave 1 to 4 eV, HSE06 missed the measured gap by 0.3 eV on average, and was up to about 1 eV too narrow in ionic ones."}, "notes": ["Coordinates of k are in the reciprocal axes of the conventional cell."], "values": {"band_gap_eV": 3.26, "gap_type": "indirect, but nearly direct", "valence_top_at": "zone-boundary point k = (0.5, 0.5, −0.5)", "conduction_bottom_at": "Γ", "least_direct_gap_eV": 3.29, "least_direct_gap_at": "zone-boundary point k = (0.5, 0.5, −0.5)", "band_gap_with_spin_orbit_eV": 3.26}, "structure": {"cell": {"a": 11.602, "b": 11.758, "c": 11.922, "beta": 102.63}, "sites": [["Cd", "4e", 0, 0.1839, 0.25], ["C", "8f", 0.0173, 0.3294, 0.4833], ["C", "8f", 0.0187, 0.3781, 0.9232], ["C", "8f", 0.1392, 0.29, 0.4914], ["C", "8f", 0.1346, 0.4141, 0.9362], ["C", "8f", 0.1699, 0.3502, 0.1306], ["C", "8f", 0.2122, 0.4004, 0.0421], ["C", "8f", 0.23, 0.3126, 0.5866], ["O", "8f", 0.0181, 0.0066, 0.3734], ["O", "8f", 0.1386, 0.0919, 0.6182], ["O", "8f", 0.1557, 0.0757, 0.1964], ["N", "8f", 0.0583, 0.3153, 0.1184], ["N", "8f", 0.0918, 0.0054, 0.6458], ["N", "8f", 0.1621, 0.2278, 0.405], ["H", "8f", 0.043, 0.3871, 0.6587], ["H", "8f", 0.166, 0.4522, 0.8657], ["H", "8f", 0.217, 0.3646, 0.6576], ["H", "8f", 0.1964, 0.0726, 0.9439], ["H", "8f", 0.2273, 0.3382, 0.2148]], "relaxed_in": "r²SCAN+rVV10", "starting_structure": "a measured one from the Crystallography Open Database"}, "ground_state": {"method": "r²SCAN+rVV10", "program": "dft", "energy_above_hull_meV_per_atom": 427, "band_gap_eV": 2.33, "magnetic_order": "none"}, "notes_on_the_results": {"notes": ["Spin–orbit coupling doesn't change the gap in r²SCAN on this structure, and so is taken not to change HSE06's."]}, "run_times": {"this_property": ["HSE06 single point with band energies (74 atoms, 16 k-points, bands at 3 k-points): 41 s on 32 vCPUs (AMD EPYC).", "r²SCAN single point, 2 runs (74 atoms): 10 s (16 k-points) and 16 s (50 k-points) on 16 vCPUs (AMD EPYC).", "r²SCAN single point with band energies, 2 runs (74 atoms, 16 k-points): 17 s (bands at 28 k-points) and 30 s (bands at 59 k-points) on 16 vCPUs (AMD EPYC).", "r²SCAN+SOC single point with band energies (74 atoms, 16 k-points, with a search for the band edges over many further k-points): 40 s on 16 vCPUs (AMD EPYC).", "Together these used 52 vCPU-minutes.", "Of these, the runs added for a study of the band edges with spin–orbit coupling (methods run: r²SCAN, r²SCAN+SOC) used 30 vCPU-minutes.", "A calculation may also rest on runs that weren't added for it."]}}